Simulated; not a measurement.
{"formula": "DyCuS2", "space_group": "Pnma", "property": "phonon spectrum", "method": {"name": "harmonic phonons by finite displacements in r²SCAN", "program": "Our DFT code for the forces and phonopy 4.13 for the interpolation, with our own scripts for the force constants and sums", "known_error": "In our tests of r²SCAN on insulators without moments, the highest optical frequency at Γ, without any longitudinal shift, was typically 1.3% from the measured one (91 crystals) and the entropy at 298 K 1.2% (62), with nine in ten within about 6 and 4%, but one soft polar mode was 30% too low."}, "notes": ["The force constants are from frozen waves at 8 distinct wavevectors, on a superlattice that is at least 7 Å across.", "The LO–TO splitting is from Born charges and ε∞ found by perturbation theory in our DFT code with r²SCAN.", "The optical frequencies at Γ are without the shift of the longitudinal modes.", "On a superlattice under 10 Å across the displacements may be off by 5% or more, since it has few of the long waves on which they rest.", "The sums over the modes are given whether or not the crystal survives to each temperature, and leave out anharmonicity and thermal expansion.", "The sums also lack the part of the 4f electrons that are held in the core.", "An instability between the calculated wavevectors could be missed, as could a weak one to a uniform strain.", "The Debye temperature is that of a Debye spectrum with the same mean frequency, and can lie far from the usual one, which rests on the sound waves.", "The dispersion's lines are in the reciprocal axes of the conventional cell, and run from Γ up to the wave that doubles the primitive cell. A point with * is interpolated, which is least sure for the lowest branches, and can make a real mode imaginary. At ζ = 0 the longitudinal modes have their shift for that direction. On a superlattice under 10 Å across, a low mode with * can be off by half or more, as one was in our test of HfVGe.", "Wavevectors q are in the reciprocal axes of the conventional cell.", "Our tests of these vibrations against measurement had no crystal with a partly filled 4f shell in the core.", "The remaining notes are on the crystal's structure and ground state.", "Dy is calculated as trivalent, with its 4f electrons held in the core, so their moment and levels are left out. Its PAW file is pslibrary's, regenerated with an added f projector that was set by agreement with VASP.", "r²SCAN puts Cu's and Ag's filled d levels too high, so such a compound's gap is typically 0.6 to 1.1 eV too narrow, and can close."], "structure": {"cell": {"a": 13.418, "b": 3.94, "c": 6.237}, "sites": [["Dy", "4c", 0.1341, 0.25, 0.0013], ["Cu", "4c", 0.4567, 0.25, 0.1241], ["S", "4c", 0.2973, 0.25, 0.2564], ["S", "4c", 0.4608, 0.25, 0.7466]], "relaxed_in": "r²SCAN", "starting_structure": "a calculated one from the Materials Project"}, "values": {"has_imaginary_modes": false, "highest_frequency_cm-1": 369, "optical_frequencies_at_gamma_cm-1": [34, 53, 62, 63, 67, 70, 70, 76, 77, 78, 81, 82, 86, 92, 92, 100, 105, 124, 130, 140, 147, 194, 200, 205, 213, 214, 228, 230, 233, 237, 239, 240, 240, 241, 241, 242, 245, 251, 270, 315, 316, 323, 326, 346, 368], "highest_longitudinal_frequency_at_gamma_cm-1": 369, "frequencies_at_zone_boundary_cm-1": {"q = (1/2, 0, 0)": [23, 23, 32, 32, 53, 53, 65, 65, 70, 70, 71, 71, 82, 82, 82, 82, 91, 91, 105, 105, 131, 131, 142, 142, 197, 197, 215, 215, 226, 226, 233, 233, 236, 236, 240, 240, 244, 244, 245, 245, 271, 271, 316, 316, 325, 325, 368, 368], "q = (0, 0, 1/2)": [38, 38, 48, 48, 62, 62, 62, 62, 68, 68, 74, 74, 85, 85, 86, 86, 101, 101, 109, 109, 121, 121, 135, 135, 205, 205, 214, 214, 216, 216, 224, 224, 234, 234, 237, 237, 253, 253, 253, 253, 263, 263, 310, 310, 339, 339, 343, 343], "q = (1/2, 0, 1/2)": [38, 38, 52, 52, 56, 56, 62, 62, 68, 68, 75, 75, 85, 85, 86, 86, 101, 101, 109, 109, 122, 122, 134, 134, 205, 205, 215, 215, 216, 216, 223, 223, 234, 234, 240, 240, 250, 250, 253, 253, 265, 265, 310, 310, 340, 340, 341, 341], "q = (0, 1/2, 1/2)": [65, 65, 67, 67, 70, 70, 73, 73, 85, 85, 85, 85, 88, 88, 88, 88, 94, 94, 107, 107, 140, 140, 151, 151, 214, 214, 216, 216, 230, 230, 233, 233, 244, 244, 248, 248, 273, 273, 280, 280, 292, 292, 302, 302, 323, 323, 329, 329], "q = (1/2, 1/2, 1/2)": [67, 67, 67, 67, 71, 71, 71, 71, 85, 85, 85, 85, 88, 88, 88, 88, 100, 100, 100, 100, 146, 146, 146, 146, 215, 215, 215, 215, 231, 231, 231, 231, 246, 246, 246, 246, 277, 277, 277, 277, 296, 296, 296, 296, 326, 326, 326, 326], "q = (0, 1/2, 0)": [67, 67, 68, 68, 69, 69, 75, 75, 80, 80, 84, 84, 86, 86, 88, 88, 101, 101, 111, 111, 139, 139, 149, 149, 213, 213, 222, 222, 232, 232, 233, 233, 255, 255, 261, 261, 269, 269, 275, 275, 293, 293, 301, 301, 323, 323, 328, 328], "q = (1/2, 1/2, 0)": [68, 68, 68, 68, 72, 72, 72, 72, 82, 82, 82, 82, 88, 88, 88, 88, 105, 105, 105, 105, 145, 145, 145, 145, 218, 218, 218, 218, 233, 233, 233, 233, 258, 258, 258, 258, 273, 273, 273, 273, 296, 296, 296, 296, 326, 326, 326, 326]}, "dispersion_cm-1": {"(ζ, 0, 0)": {"ζ = 0": [0, 0, 0, 34, 53, 63, 63, 67, 70, 70, 76, 77, 78, 81, 82, 86, 92, 98, 100, 105, 124, 129, 140, 148, 194, 200, 213, 214, 228, 230, 231, 233, 237, 239, 240, 241, 241, 242, 245, 247, 270, 272, 315, 316, 323, 326, 368, 369], "ζ = 1/4*": [13, 17, 27, 31, 46, 64, 67, 67, 70, 70, 72, 75, 79, 81, 82, 84, 91, 93, 100, 110, 124, 135, 137, 147, 195, 199, 214, 215, 227, 228, 231, 235, 236, 238, 240, 241, 243, 243, 245, 247, 270, 272, 315, 316, 324, 326, 368, 369], "ζ = 1/2": [23, 23, 32, 32, 53, 53, 65, 65, 70, 70, 71, 71, 82, 82, 82, 82, 91, 91, 105, 105, 131, 131, 142, 142, 197, 197, 215, 215, 226, 226, 233, 233, 236, 236, 240, 240, 244, 244, 245, 245, 271, 271, 316, 316, 325, 325, 368, 368]}, "(0, ζ, 0)": {"ζ = 0": [0, 0, 0, 34, 53, 62, 63, 67, 70, 70, 76, 77, 78, 81, 82, 86, 92, 92, 100, 105, 124, 129, 140, 147, 200, 205, 213, 214, 228, 230, 233, 237, 239, 239, 240, 240, 241, 241, 245, 251, 270, 288, 315, 316, 323, 326, 346, 368], "ζ = 1/4*": [40, 47, 60, 65, 69, 71, 74, 74, 74, 77, 78, 80, 88, 88, 89, 91, 99, 107, 114, 116, 127, 127, 128, 136, 209, 211, 220, 221, 229, 232, 233, 240, 244, 246, 250, 251, 254, 255, 259, 270, 283, 287, 308, 309, 322, 324, 334, 343], "ζ = 1/2": [67, 67, 68, 68, 69, 69, 75, 75, 80, 80, 84, 84, 86, 86, 88, 88, 101, 101, 111, 111, 139, 139, 149, 149, 213, 213, 222, 222, 232, 232, 233, 233, 255, 255, 261, 261, 269, 269, 275, 275, 293, 293, 301, 301, 323, 323, 328, 328]}, "(0, 0, ζ)": {"ζ = 0": [0, 0, 0, 34, 53, 62, 63, 67, 70, 70, 76, 78, 79, 81, 82, 86, 92, 92, 102, 105, 125, 129, 140, 147, 194, 200, 205, 213, 228, 230, 233, 235, 237, 240, 240, 241, 241, 242, 245, 251, 252, 287, 315, 316, 323, 342, 346, 368], "ζ = 1/4*": [24, 35, 37, 43, 60, 61, 63, 65, 67, 69, 69, 74, 83, 83, 83, 86, 93, 97, 101, 115, 119, 125, 141, 141, 200, 204, 206, 209, 223, 228, 229, 230, 233, 236, 237, 240, 249, 250, 251, 252, 253, 276, 313, 313, 333, 340, 343, 356], "ζ = 1/2": [38, 38, 48, 48, 62, 62, 62, 62, 68, 68, 74, 74, 85, 85, 86, 86, 101, 101, 109, 109, 121, 121, 135, 135, 205, 205, 214, 214, 216, 216, 224, 224, 234, 234, 237, 237, 253, 253, 253, 253, 263, 263, 310, 310, 339, 339, 343, 343]}}, "density_of_states": {"bin_width_cm-1": 20, "percent_of_modes": [0, 1, 4, 16, 14, 6, 6, 2, 0, 0, 6, 12, 10, 6, 3, 3, 7, 1, 0]}, "mean_frequency_cm-1": 175, "mean_frequency_by_element_cm-1": {"Dy": 104, "Cu": 102, "S": 247}, "debye_temperature_of_the_mean_frequency_K": 336, "widest_gap_cm-1": 43, "branch_groups": [{"branches": 24, "range_cm-1": [0, 151], "kinetic_energy_percent": {"Dy": 46, "Cu": 45}}, {"branches": 20, "range_cm-1": [194, 316], "kinetic_energy_percent": {"S": 90}}, {"branches": 4, "range_cm-1": [322, 369], "kinetic_energy_percent": {"S": 95}}], "zero_point_energy_meV_per_atom": 32.6, "vibrational_free_energy_meV_per_atom": {"50 K": 32, "100 K": 27, "200 K": 7, "298 K": -23, "600 K": -160, "1000 K": -400}, "vibrational_entropy_J_per_K_mol_atoms": {"50 K": 4.6, "100 K": 12.5, "200 K": 25.4, "298 K": 34.4, "600 K": 51.1, "1000 K": 63.7}, "isochoric_heat_capacity_J_per_K_mol_atoms": {"50 K": 8.1, "100 K": 15.2, "200 K": 21.4, "298 K": 23.2, "600 K": 24.5, "1000 K": 24.8}, "isochoric_specific_heat_at_298_K_J_per_g_K": 0.319, "mean_on_site_force_constant_N_per_m": {"Dy": 133, "Cu": 49, "S": 124}, "rms_displacement_along_one_axis_at_298_K_Å": {"Dy": 0.09, "Cu": 0.13, "S": 0.092}, "rms_displacement_along_one_axis_at_0_K_Å": {"Dy": 0.035, "Cu": 0.055, "S": 0.05}, "rms_displacement_by_axis_at_298_K_Å": {"Dy": {"a": 0.089, "b": 0.084, "c": 0.096}, "Cu": {"a": 0.133, "b": 0.138, "c": 0.118}, "S": {"a": 0.093, "b": 0.09, "c": 0.094}}}, "ground_state": {"method": "r²SCAN", "program": "our DFT code", "energy_above_hull_meV_per_atom": 0, "magnetic_order_without_4f_moments": "none"}, "notes_on_the_results": {"notes": ["The zone's boundary is listed only where a wave doubles the cell. The softest mode there has 56% of its kinetic energy on Dy, 24% on Cu and 20% on S, and moves the atoms mostly along b.", "The remaining notes are on the crystal's structure and ground state.", "The crystal's relaxation began in space group P2_12_12_1 with 16 atoms in the primitive cell, and ended within 0.03 Å of the higher symmetry of space group Pnma."]}, "run_times": {"this_property": ["Our DFT code, r²SCAN single point (16 atoms, 96 k-points): 27 s on 4 vCPUs (Intel Xeon).", "Our DFT code, r²SCAN single point, 64 runs: from 11 s (16 atoms, 96 k-points) to 93 s (32 atoms, 48 k-points) on 16 vCPUs, summing to 37 min.", "Our DFT code, r²SCAN DFPT permittivity and Born charges with their ground state (16 atoms, 48 k-points, 384-point k-mesh for the field's response in a reduced basis): 4.0 min on 16 vCPUs (AMD EPYC).", "phonopy, phonon spectrum and thermal properties from given force constants (16 atoms): 3 s on 4 vCPUs (AMD EPYC).", "phonopy, phonon density of states from given force constants (16 atoms): 2 s on 4 vCPUs (AMD EPYC).", "phonopy, phonon dispersion from given force constants (16 atoms): 2 s on 4 vCPUs (AMD EPYC).", "Together these used 11 vCPU-hours."]}}